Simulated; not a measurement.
{"formula": "Na3Li3Cr2F12", "space_group": "Ia-3d", "property": "Bader charges", "method": {"name": "r²SCAN+U (U = 1 eV on Cr), with Bader's analysis of the density", "program": "our DFT code", "known_error": "In our tests on over 100 crystals, our DFT code's and VASP's mean charges of an element differed by 0.01 e in the median, and by about 0.3 e at most, in perchlorates, where our DFT code's match a calculation with all the electrons."}, "notes": ["A Bader charge is not an oxidation state: in a salt it's usually smaller, and in an alloy it also counts how the atoms share the space.", "Our own script averages the atoms' charges, and gives any maximum of the density on a bond between two like atoms of a non-metal or metalloid to those atoms.", "The remaining notes are on the crystal's structure and ground state.", "In our tests on five chlorides and bromides, the gap in r²SCAN with a U was up to 1.5 eV too narrow. We have tested no fluoride, whose gap may be several eV too narrow.", "r²SCAN+U can choose the wrong magnetic order, or give one to a crystal that really has none."], "caution": "The crystal's structure or ground state is in some doubt; see the notes after the results.", "structure": {"cell": {"a": 12.245}, "sites": [["Na", "24c", 0.125, 0, 0.25], ["Li", "24d", 0.375, 0, 0.25], ["Cr", "16a", 0, 0, 0], ["F", "96h", 0.03, 0.0496, 0.6453]], "relaxed_in": "r²SCAN+U (U = 1 eV on Cr)", "starting_structure": "a calculated one from the Materials Project"}, "values": {"mean_charges_e": {"Na": 0.91, "Li": 0.91, "Cr": 2.06, "F": -0.8}, "mean_basin_volumes_Å3": {"Na": 8.2, "Li": 2.9, "Cr": 7.5, "F": 15.1}}, "ground_state": {"method": "r²SCAN+U", "program": "our DFT code", "energy_above_hull_meV_per_atom": 0, "magnetic_order": "ferromagnetic", "kind_of_order_is_decided_in_this_method": false}, "notes_on_the_results": {"notes": ["The remaining notes are on the crystal's structure and ground state.", "The magnetic order is undecided, since the lowest states are too close to rank with confidence.", "The gap depends on the order: in r²SCAN+U and on the same k-points, another state, with opposed spins and no net moment, has a gap that is 0.12 eV wider."]}, "run_times": {"this_property": ["Our DFT code, r²SCAN+U single point with Bader charges (80 atoms, 4×4×4 k-mesh, spin-polarised): 88 s on 16 vCPUs (AMD EPYC)."]}}